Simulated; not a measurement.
{"formula": "K2MgHf2Te6", "space_group": "C2/m", "property": "electric field gradients and quadrupole couplings", "method": {"name": "r²SCAN+rVV10", "program": "dft", "known_error": "In our tests on 74 crystals, 83 quadrupole couplings of various elements lay typically 10% from the measured ones, and within 25% four times in five, though small ones can be far off."}, "notes": ["The gradients are for atoms at rest. Vzz is the tensor's principal value of largest size. A coupling is the size of eQVzz/h, for the isotope's tabulated quadrupole moment Q (Stone, IAEA, INDC(NDS)-0833, 2021). A site's number counts its element's sites in the structure's order.", "Spin–orbit coupling is left out, which can move the gradients at and beside Hf and Te. In our tests it moved some heavy elements' by next to nothing, and Bi's in Bi₂Se₃ by over half.", "The remaining notes are on the crystal's structure and ground state.", "Without spin–orbit coupling, a narrow gap in r²SCAN+rVV10 of a compound of Sb, Te, Hg or Tl can be too wide as well as too narrow.", "With spin–orbit coupling a gap in r²SCAN+rVV10 is usually too narrow, so it needn't be nearer the real one than the gap without."], "values": {"sites": {"K": {"Vzz_1e21_V_per_m2": -1.13, "asymmetry": 0.03, "isotope": "39K", "quadrupole_coupling_size_MHz": 1.64, "highest_NQR_line_MHz": 0.822}, "Mg": {"Vzz_1e21_V_per_m2": -0.3, "asymmetry": 0.05, "Vzz_axis": "at 55° to its shortest bond (to Te)", "isotope": "25Mg", "quadrupole_coupling_size_MHz": 1.44, "highest_NQR_line_MHz": 0.433}, "Hf": {"Vzz_1e21_V_per_m2": -4.21, "asymmetry": 0.26, "isotope": "177Hf", "quadrupole_coupling_size_MHz": 343, "highest_NQR_line_MHz": 72.9}, "Te1": {"Vzz_1e21_V_per_m2": -3.39, "asymmetry": 0.36}, "Te2": {"Vzz_1e21_V_per_m2": -3.63, "asymmetry": 0.37}}}, "structure": {"cell": {"a": 7.215, "b": 12.526, "c": 8.59, "beta": 106}, "sites": [["K", "4g", 0, 0.1635, 0], ["Mg", "2c", 0, 0, 0.5], ["Hf", "4h", 0, 0.3323, 0.5], ["Te", "4i", 0.2799, 0, 0.2996], ["Te", "8j", 0.2368, 0.1691, 0.7001]], "relaxed_in": "r²SCAN+rVV10", "starting_structure": "a calculated one from the Alexandria database"}, "ground_state": {"method": "r²SCAN+rVV10", "program": "dft", "energy_above_hull_meV_per_atom": 3, "magnetic_order": "none"}, "run_times": {"this_property": ["r²SCAN+rVV10 single point with electric field gradients (11 atoms, 100 k-points): 15 s on 16 vCPUs (Intel Xeon)."]}}